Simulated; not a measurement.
{"formula": "Ba4Au3Br", "space_group": "Cmmm", "property": "optical response and colour of a metal", "method": {"name": "r²SCAN", "program": "dft", "known_error": "In our tests on 21 metals, its reflectance near 633 nm missed the measured one by 4 percentage points in the median, but by 19 to 28 in copper, TiN and AuAl₂, and in an earlier test by 38 in VN."}, "notes": ["The spectrum is that of independent particles, without local fields or spin–orbit coupling. The free electrons' damping isn't calculated, but taken as 0.1 eV. The transitions between bands are smeared by 0.1 eV, and their lifetimes, which would smooth peaks and dips, are left out.", "A reflectance is a flat surface's at normal incidence, and the colour is that of its mirror reflection in daylight. They and ε are means over polarisations. The film is free-standing and has that mean ε, and the sunlight is AM1.5G. The sphere is far smaller than the wavelength, and a value for a range is a mean over photon energy. The dip is the lowest clear local minimum from 390 to 750 nm, and its place is only rough.", "r²SCAN puts the filled d bands of Au too high, so any transitions from them begin too low, in a true metal by some tenths of an eV.", "The lowest plasmon is taken as the first energy at which ε₁ rises through zero with an ε₂ under 2, or under 5 if that zero is sharp. The strongest peak of energy loss can lie far higher."], "values": {"unscreened_plasma_energy_of_free_electrons_eV": 1.62, "least_unscreened_plasma_energy_over_polarisations_eV": 1.53, "polarisation_of_plasmon_and_onset": "along a", "lowest_plasmon_eV": 2.36, "interband_onset_eV": null, "width_of_clear_window_above_plasmon_eV": 0.0, "reflectance_percent": {"450 nm": 5, "550 nm": 51, "633 nm": 74, "650 nm": 74}, "permittivity_at_633_nm": {"ε1": -5.0, "ε2": 2.2}, "dip_in_reflectance": {"wavelength_nm": 460, "reflectance_percent": 5}, "interband_ε2": {"0.5 eV": 61, "0.75 eV": 32, "1 eV": 20, "1.25 eV": 17, "1.5 eV": 11, "2 eV": 1.9, "3 eV": 1.4, "5 eV": 5.4}, "plasmonic_quality_−ε1/ε2_at_633_nm": 2.2, "colour_CIELAB": {"L*": 76, "a*": 9, "b*": 74, "C*": 75}, "sunlight_absorbed_by_an_opaque_piece_percent": 46, "daylight_through_a_10_nm_film_percent": 84, "width_of_hyperbolic_range_eV": 0.0, "absorption_of_a_small_sphere_in_water_um2_per_um3": {"400 to 700 nm": 39, "700 to 1350 nm": 9.7}, "mean_interband_ε2_from_800_to_2500_nm": 26}, "structure": {"cell": {"a": 9.61, "b": 13.455, "c": 4.68}, "sites": [["Ba", "4g", 0.2632, 0, 0], ["Ba", "4j", 0, 0.2578, 0.5], ["Au", "2c", 0.5, 0, 0.5], ["Au", "4e", 0.25, 0.25, 0], ["Br", "2d", 0, 0, 0.5]], "relaxed_in": "r²SCAN", "starting_structure": "a calculated one from the Alexandria database"}, "ground_state": {"method": "r²SCAN", "program": "dft", "energy_above_hull_meV_per_atom": 14, "magnetic_order": "none"}, "notes_on_the_results": {"notes": ["The free electrons' plasma energy is 1.62 eV (1.7 along a, 1.5 along b and 1.6 along c). The plasmon is given for light polarised along a, where the crystal conducts best. That polarisation's ε₁ first rises through zero at 0.21 eV, but with an ε₂ of 63 that is too damped to count as a plasmon. The lowest zero that is sharp, or has little loss, is the plasmon at 2.36 eV. By axis, the lowest plasmons are: 2.36 eV (a zero at 0.21 eV is too damped) along a, 2.53 eV along b and 2.53 eV along c.", "Up to 8 eV, the mean ε₂ of the transitions between bands has a local peak of 7.2 at 4.4 eV. For light polarised along a, the ε₂ of the transitions between bands is already over 1 at 0.3 eV, the lowest energy that is looked at, so no onset is given. It is over 1 at the plasmon, so no clear window, in which it would stay under 1, opens there.", "At 633 nm, depending on the polarisation, it reflects 71% along a, 75% along b and 75% along c, a contrast of 5 points by the unrounded values.", "Between 0.5 and 5 eV, a small sphere of it in water absorbs with its most prominent peak at 2.08 eV, where its cross-section for each volume is 129 μm² per μm³ and ε is −3.8 + 1.5i for the polarisation that absorbs most. The sphere's plasmon needs ε₁ near −3.5 and a small ε₂.", "From 5.21 eV to 5.82 eV, ε₁ is negative for one polarisation and positive for another, and that is the widest of several such stretches. But to count as hyperbolic it has to be larger in size than ε₂ in both, and no such range is 0.05 eV wide. Within that stretch it comes nearest at 5.25 eV, where ε is 0.53 + 5.3i along a, −0.54 + 6.0i along b and 0.39 + 5.9i along c."]}, "run_times": {"this_property": ["r²SCAN single point with independent-particle optics (8 atoms, 224 k-points, 112-point k-mesh for the optics, 153 bands, k·p interpolation between the k-points): 2.0 min on 4 vCPUs (Intel Xeon)."]}}